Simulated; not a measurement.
{"film": "amorphous Ga–Zn oxide (Ga:Zn = 5:1)", "defect": "one H in an oxygen vacancy", "method": "Plane-wave PAW DFT in VASP 6.6.1, with the potentials In_d, Ga_d_GW, Zn, O and H, at 450 eV, in a periodic amorphous cell of about 72 metal atoms, made self-consistent at the one k-point (¼, ¼, ¼). Each run begins with a rough one in PBEsol, which in a charged cell gives a BRMIX warning, as it starts from neutral atoms. Every run is a single point at a structure that r²SCAN relaxed in our DFT code, in a cell that a learned potential had quenched. A defect's structure is a minimum from a search about one site. It needn't be the lowest there, nor its charge the stable one. The cell has one defect for about 100 O, and a uniform background cancels any charge. Its O are matched to the perfect film's by the least movement, which also names any vacant site, and a distance from the defect is from the nearest of that site and its H. r²SCAN and LAK are meta-GGAs, and HSE06 is a screened hybrid. A shift is a core electron's binding energy, as XPS sees it, less its element's mean in the perfect cell. An initial-state shift has no hole, and is that of the depth of r²SCAN's 1s level, for the metals too. A shift with the hole comes from the cost in total energy of taking an electron from one atom's O 1s, In 3d, Ga 2p or Zn 2p shell and out of the cell, while the valence electrons relax, without spin, and the atoms and the other core electrons are held. That cost less the 1s level's depth is set against its mean over eight O, or two atoms of that metal, drawn at random from the perfect cell, and the difference is added to the initial-state shift. A defect's cell is aligned with the perfect one on the levels of the half of the atoms that lie furthest from the defect. The atoms described are any hydroxyl's O, the nearest metal to any H on metal and, where electrons are trapped, the nearby metal or pair of metals whose spheres gain most s electrons in r²SCAN. Beside an H, those must also match the metals that hold the electrons in our DFT code. If that leaves no O or no metal, the most changed one is added, which is that within 4 Å whose 1s level the defect moves most, up or down. In, Ga and Zn count as bonded to O within 2.65, 2.35 and 2.5 Å, and to H within 2.45, 2.2 and 2.25, and H to O within 1.3.", "film's_making": "The film is modelled by 8 cubic, periodic and stoichiometric cells of 174 atoms, with no surface and no hydrogen of their own. A learned potential cooled each from a melt, at 10 K/ps from 1,900 to 700 K, at no pressure. r²SCAN relaxed the cells to zero pressure, though a cube keeps a shear stress of about 1 GPa, and aged them: it put a vacancy (neutral, and +2) or a proton at each O, or a hydride beside each metal atom, relaxed, undid that and relaxed again, and kept any form that was over 0.04 eV lower with no O–O or metal–metal bond. A wider search can still find lower ones. A sputtered or ALD film isn't made so, and its structure may differ.", "known_errors": "An initial-state shift can have the wrong sign beside a defect: in our first 450 or so defects, r²SCAN's hole added 0.4 to 1.0 eV at a hydroxyl, and took 0.3 to 1.0 eV from a metal with trapped electrons, 0.2 ± 0.1 from a hydride's metal and 0.1 ± 0.2 from an O beside a vacancy. Beside a charged defect that was alone, with no free carriers, the shifts would be roughly 0.2 eV higher for each positive charge and lower for each negative one, which can be 100% of them, and that isn't added. The few drawn atoms leave the zero of the shifts with a hole unsure by about 0.04 eV, or 8% of a shift of 0.5 eV. In five defects' cells, a cutoff of 600 eV or four k-points moved r²SCAN's shifts by at most 0.01 eV, or 2% of their mean size. Between gases, such shifts were within about 5% of those of PySCF with all electrons, though each metal had only two or three gases. No larger cell was tried, and no second code has repeated a film.", "lab_check": "Against hydroxyls' measured O 1s shifts in eight crystalline hydroxides and oxyhydroxides, r²SCAN's were 14% (0.16 eV) off on average, mostly too small, which passes our bar of 25%. LAK's and HSE06's were 12% off. In amorphous InGaZnO₄, ZnGa₂O₄ and ZnAl₂O₄, seven separations of O 1s from a metal's line, less the same in that metal's own oxide, were 92% (0.23 eV) off in r²SCAN, which misses that bar, though the sources themselves scatter by 0.1 to 0.3 eV. The shifts of metal–metal bonds in GaSe and InSe had the right sign and were 33% too small, but are too few for a test. No shift at a vacancy or a hydride was checked.", "series": "XPS shifts: single H atoms in oxygen vacancies in amorphous Ga–Zn oxide (Ga:Zn = 5:1)", "cell": {"name": "cell 6, site 113", "atoms_with_no_defect": "Ga60 Zn12 O102", "side_Å": 12.78, "film's_density_g/cm³": 5.2}, "charge": "−1", "hydrogen_is": "H on metal", "metals_about_the_vacant_site_in_the_perfect_film": "Ga3", "atoms_within_4_Å_of_the_defect_or_described_below,_by_their_numbers_in_this_cell,_xyz_in_Å": "the vacant site: 1.10 -0.62 -1.40; H 173: 0.00 0.00 0.00; Ga 59: 1.96 -1.31 -2.48; Ga 54: 1.67 0.82 -1.35; Ga 0: -0.65 -0.74 -1.26; Ga 27: 1.05 0.79 1.87; O 96: 1.76 1.60 0.38; O 127: -2.20 0.25 -1.08; O 73: 1.18 -1.05 1.93; O 104: -1.05 -2.40 -0.51; O 86: 1.04 -2.81 -3.01; O 79: 0.59 1.92 -2.39; O 161: 3.61 -1.77 -1.74; O 142: -1.24 -1.14 -3.03; O 152: 3.50 1.15 -1.66; O 158: -0.46 1.75 2.40; O 155: 2.58 -0.23 -4.02; O 77: -1.20 2.82 -0.05; Ga 56: -2.72 1.70 -0.13; O 83: 2.21 -3.24 0.18; Ga 14: 0.32 -3.54 -0.03; Zn 65: -0.47 -1.95 2.68; Ga 5: 2.75 -1.89 1.38; O 110: -2.12 -0.84 2.72; O 98: 3.95 -0.55 0.79; Ga 58: 4.72 -0.35 -0.93; Ga 24: -0.36 -2.34 -4.28; Ga 57: -0.24 3.35 -1.59; Ga 35: 4.03 0.81 -3.41; Zn 69: 0.81 1.78 -4.41; Ga 33: -1.70 0.80 3.42", "about_this_form": ["Its H is bonded as at charge +1, and metals nearby trap the two further electrons. Except in Ga-rich films with no In, such forms nearly always lie over their site's form at +1 in HSE06, even with the Fermi level at the conduction edge."], "atoms": [{"line": "O 1s of atom 127", "is": "the most changed O within 4 Å", "neighbours_(and_how_many_O_each_metal_has)": "Ga at 1.82 Å (4 O), Ga at 1.85 Å (3 O), Ga at 1.86 Å (5 O)", "from_the_defect_Å": 2.46, "in_the_perfect_film": "Ga at 1.84 Å (4 O), Ga at 1.85 Å (4 O), Ga at 1.94 Å (5 O)", "moved_from_there_Å": 0.25, "initial-state_shift_in_r²SCAN_eV": -0.26, "of_which_the_change_from_the_perfect_film_eV": -0.47, "shift_with_the_hole_eV": {"r²SCAN": -0.09, "LAK": -0.11, "HSE06": -0.09}}, {"line": "Ga 2p of atom 0", "is": "the nearest metal to an H on metal", "neighbours": "O at 1.85, 1.87 and 1.92 Å; H at 1.60 Å; nearest metal Ga at 2.80 Å", "from_the_defect_Å": 1.6, "in_the_perfect_film": "O at 1.83, 1.83, 1.83 and 1.84 Å; nearest metal Ga at 2.76 Å", "moved_from_there_Å": 0.4, "initial-state_shift_in_r²SCAN_eV": 0.05, "of_which_the_change_from_the_perfect_film_eV": -0.03, "shift_with_the_hole_eV": {"r²SCAN": -0.32, "LAK": -0.38, "HSE06": -0.31}}, {"line": "Ga 2p of atom 59", "is": "a metal with a share of the trapped electrons", "neighbours": "O at 1.84, 1.87 and 1.98 Å; nearest metal Ga at 2.43 Å", "from_the_defect_Å": 1.54, "in_the_perfect_film": "O at 1.81, 1.83, 1.90 and 1.92 Å; nearest metal Ga at 2.79 Å", "moved_from_there_Å": 0.4, "s_electrons_gained_in_r²SCAN": 0.11, "initial-state_shift_in_r²SCAN_eV": 0.07, "of_which_the_change_from_the_perfect_film_eV": -0.18, "shift_with_the_hole_eV": {"r²SCAN": -0.41, "LAK": -0.43, "HSE06": -0.43}}, {"line": "Ga 2p of atom 54", "is": "a metal with a share of the trapped electrons", "neighbours": "O at 1.86, 1.88 and 1.90 Å; nearest metal Ga at 2.43 Å", "from_the_defect_Å": 1.55, "in_the_perfect_film": "O at 1.81, 1.82, 1.84 and 1.85 Å; nearest metal Ga at 3.00 Å", "moved_from_there_Å": 0.29, "s_electrons_gained_in_r²SCAN": 0.06, "initial-state_shift_in_r²SCAN_eV": 0.16, "of_which_the_change_from_the_perfect_film_eV": 0.03, "shift_with_the_hole_eV": {"r²SCAN": -0.31, "LAK": -0.34, "HSE06": -0.32}}], "other_atoms_within_4_Å": {"columns": "the atom (and its neighbours), its distance from the defect in Å, its initial-state shift in r²SCAN, and the change in that from the perfect film, in eV", "rows": ["Ga 27 (4 O) 2.28 0.33 -0.06", "O 96 (Ga3) 2.41 0.61 -0.22", "O 73 (Ga2Zn) 2.49 0.40 -0.18", "O 104 (Ga3) 2.67 0.29 -0.24", "O 86 (Ga3) 2.72 -0.24 -0.25", "O 79 (Ga2Zn) 2.77 0.03 -0.17", "O 161 (Ga3) 2.78 -0.20 -0.18", "O 142 (Ga3) 2.91 -0.29 -0.20", "O 152 (Ga3) 2.99 -0.31 -0.30", "O 158 (Ga2Zn) 3.01 0.21 -0.06", "O 155 (Ga3) 3.03 0.17 -0.34", "O 77 (Ga3) 3.07 0.26 -0.02", "Ga 56 (4 O) 3.21 -0.12 -0.19", "O 83 (Ga3) 3.25 0.81 0.02", "Ga 14 (4 O) 3.32 0.14 -0.04", "Zn 65 (4 O) 3.35 0.33 -0.02", "Ga 5 (4 O) 3.47 0.28 -0.07", "O 110 (Ga2Zn) 3.55 -0.07 -0.01", "O 98 (Ga3) 3.59 -0.07 -0.09", "Ga 58 (6 O) 3.66 -0.32 -0.09", "Ga 24 (5 O) 3.66 0.08 -0.03", "Ga 57 (4 O) 3.71 0.20 -0.07", "Ga 35 (4 O) 3.83 0.17 -0.23", "Zn 69 (4 O, was 3 O) 3.86 0.05 -0.16", "Ga 33 (4 O) 3.90 0.20 -0.02"]}, "initial-state_shifts_in_r²SCAN_of_the_cell's_101_O": {"mean_change_from_the_perfect_film_of_the_15_within_4_Å_eV": -0.18, "greatest_eV": {"here": 1.13, "at_the_same_sites_in_the_perfect_film": 1.24}, "number_over_+0.8_eV": {"here": 4, "at_the_same_sites_in_the_perfect_film": 4}}, "rough_addition_to_the_shifts_beside_the_defect_if_it_were_alone,_with_no_background_or_free_carriers,_as_a_point_charge_in_the_film's_calculated_static_permittivity_eV": -0.24, "mean_seconds_for_one_hole_on_16_vCPUs,_with_the_last_two_starting_from_r²SCAN's_orbitals": {"the start in PBEsol": 462, "r²SCAN": 434, "LAK": 435, "HSE06": 3783}, "run_times": ["r²SCAN ground state, with core levels and field gradients, in VASP, 2 runs (174 atoms): 408 to 902 s each on 16 vCPUs (AMD EPYC).", "single points with a core hole in r²SCAN, then LAK, then HSE06, in VASP, 4 runs (174 atoms): 3,609 to 7,881 s each on 16 vCPUs (AMD EPYC, Intel Xeon).", "LAK ground state, with core levels and field gradients, in VASP (174 atoms): 772 s on 16 vCPUs (AMD EPYC).", "HSE06 ground state, with core levels and field gradients, in VASP (174 atoms): 3,826 s on 16 vCPUs (AMD EPYC)."]}